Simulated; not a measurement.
{"film": "amorphous In–Ga–Zn oxide (In:Ga:Zn = 4:1:1)", "defect": "one added H", "method": "Plane-wave PAW DFT in VASP 6.6.1, with the potentials In_d, Ga_d_GW, Zn, O and H, at 450 eV, in a periodic amorphous cell of about 72 metal atoms, made self-consistent at the one k-point (¼, ¼, ¼). Each run begins with a rough one in PBEsol, which in a charged cell gives a BRMIX warning, as it starts from neutral atoms. Every run is a single point at a structure that r²SCAN relaxed in our DFT code, in a cell that a learned potential had quenched. A defect's structure is a minimum from a search about one site. It needn't be the lowest there, nor its charge the stable one. The cell has one defect for about 100 O, and a uniform background cancels any charge. Its O are matched to the perfect film's by the least movement, which also names any vacant site, and a distance from the defect is from the nearest of that site and its H. r²SCAN and LAK are meta-GGAs, and HSE06 is a screened hybrid. A shift is a core electron's binding energy, as XPS sees it, less its element's mean in the perfect cell. An initial-state shift has no hole, and is that of the depth of r²SCAN's 1s level, for the metals too. A shift with the hole comes from the cost in total energy of taking an electron from one atom's O 1s, In 3d, Ga 2p or Zn 2p shell and out of the cell, while the valence electrons relax, without spin, and the atoms and the other core electrons are held. That cost less the 1s level's depth is set against its mean over eight O, or two atoms of that metal, drawn at random from the perfect cell, and the difference is added to the initial-state shift. A defect's cell is aligned with the perfect one on the levels of the half of the atoms that lie furthest from the defect. The atoms described are any hydroxyl's O, the nearest metal to any H on metal and, where electrons are trapped, the nearby metal or pair of metals whose spheres gain most s electrons in r²SCAN. Beside an H, those must also match the metals that hold the electrons in our DFT code. If that leaves no O or no metal, the most changed one is added, which is that within 4 Å whose 1s level the defect moves most, up or down. In, Ga and Zn count as bonded to O within 2.65, 2.35 and 2.5 Å, and to H within 2.45, 2.2 and 2.25, and H to O within 1.3.", "film's_making": "The film is modelled by 7 cubic, periodic and stoichiometric cells of 174 atoms, with no surface and no hydrogen of their own. A learned potential cooled each from a melt, at 10 K/ps from 1,900 to 700 K, at no pressure. 1 more of this film's cells was dropped for beginning to crystallise. r²SCAN relaxed the cells to zero pressure, though a cube keeps a shear stress of about 1 GPa, and aged them: it put a vacancy (neutral, and +2) or a proton at each O, or a hydride beside each metal atom, relaxed, undid that and relaxed again, and kept any form that was over 0.04 eV lower with no O–O or metal–metal bond. A wider search can still find lower ones. A sputtered or ALD film isn't made so, and its structure may differ.", "known_errors": "An initial-state shift can have the wrong sign beside a defect: in our first 450 or so defects, r²SCAN's hole added 0.4 to 1.0 eV at a hydroxyl, and took 0.3 to 1.0 eV from a metal with trapped electrons, 0.2 ± 0.1 from a hydride's metal and 0.1 ± 0.2 from an O beside a vacancy. Beside a charged defect that was alone, with no free carriers, the shifts would be roughly 0.2 eV higher for each positive charge and lower for each negative one, which can be 100% of them, and that isn't added. The few drawn atoms leave the zero of the shifts with a hole unsure by about 0.04 eV, or 8% of a shift of 0.5 eV. In five defects' cells, a cutoff of 600 eV or four k-points moved r²SCAN's shifts by at most 0.01 eV, or 2% of their mean size. Between gases, such shifts were within about 5% of those of PySCF with all electrons, though each metal had only two or three gases. No larger cell was tried, and no second code has repeated a film.", "lab_check": "Against hydroxyls' measured O 1s shifts in eight crystalline hydroxides and oxyhydroxides, r²SCAN's were 14% (0.16 eV) off on average, mostly too small, which passes our bar of 25%. LAK's and HSE06's were 12% off. In amorphous InGaZnO₄, ZnGa₂O₄ and ZnAl₂O₄, seven separations of O 1s from a metal's line, less the same in that metal's own oxide, were 92% (0.23 eV) off in r²SCAN, which misses that bar, though the sources themselves scatter by 0.1 to 0.3 eV. The shifts of metal–metal bonds in GaSe and InSe had the right sign and were 33% too small, but are too few for a test. No shift at a vacancy or a hydride was checked.", "series": "XPS shifts: added H atoms in amorphous In–Ga–Zn oxide (In:Ga:Zn = 4:1:1)", "cell": {"name": "cell 4, site 160", "atoms_with_no_defect": "In48 Ga12 Zn12 O102", "side_Å": 13.05, "film's_density_g/cm³": 6.37}, "charge": "−1", "hydrogen_is": "a hydroxyl", "atoms_within_4_Å_of_the_defect_or_described_below,_by_their_numbers_in_this_cell,_xyz_in_Å": "H 174: 0.00 0.00 0.00; O 140: -0.38 0.20 -0.89; O 90: 0.56 -0.14 1.71; Zn 60: -0.79 -1.86 -1.13; Ga 57: 0.57 1.68 1.69; In 6: 1.15 1.32 -1.81; O 160: 1.31 2.29 0.08; Zn 67: -2.57 0.95 -0.18; Ga 52: 1.55 -2.30 -0.61; O 146: -2.65 -1.10 -0.48; O 123: 2.77 -0.91 -0.14; O 152: -0.98 2.61 1.39; In 27: 2.47 -1.14 1.97; O 109: -1.99 2.49 -1.20; In 25: -0.59 -1.32 3.12; O 138: -1.25 -2.84 1.83; O 165: 1.88 -3.11 1.10; In 41: -0.23 3.78 -0.41; O 159: 0.75 0.39 -3.76", "about_this_form": ["In r²SCAN this form's highest filled level lies over the conduction edge or within 0.3 eV of it, so in a larger cell the band may take its electrons.", "Its H is bonded as at charge +1, and metals nearby trap the two further electrons. Except in Ga-rich films with no In, such forms nearly always lie over their site's form at +1 in HSE06, even with the Fermi level at the conduction edge."], "atoms": [{"line": "O 1s of atom 140", "is": "a hydroxyl's O", "neighbours_(and_how_many_O_each_metal_has)": "In at 2.11 Å (5 O), Zn at 2.12 Å (4 O), Zn at 2.42 Å (5 O); H at 0.985 Å", "from_the_defect_Å": 0.99, "in_the_perfect_film": "Ga at 1.84 Å (4 O), Zn at 1.87 Å (4 O), In at 2.15 Å (5 O)", "moved_from_there_Å": 1.52, "initial-state_shift_in_r²SCAN_eV": 0.4, "of_which_the_change_from_the_perfect_film_eV": 0.1, "shift_with_the_hole_eV": {"r²SCAN": 0.79, "LAK": 0.86, "HSE06": 0.75}}, {"line": "Ga 2p of atom 52", "is": "a metal with a share of the trapped electrons", "neighbours": "O at 1.91, 1.91 and 1.92 Å; nearest metal Zn at 2.44 Å", "from_the_defect_Å": 2.84, "in_the_perfect_film": "O at 1.83, 1.83, 1.84 and 1.92 Å; nearest metal In at 2.93 Å", "moved_from_there_Å": 0.47, "s_electrons_gained_in_r²SCAN": 0.14, "initial-state_shift_in_r²SCAN_eV": -0.13, "of_which_the_change_from_the_perfect_film_eV": -0.28, "shift_with_the_hole_eV": {"r²SCAN": -0.75, "LAK": -0.83, "HSE06": -0.85}}], "other_atoms_within_4_Å": {"columns": "the atom (and its neighbours), its distance from the defect in Å, its initial-state shift in r²SCAN, and the change in that from the perfect film, in eV", "rows": ["O 90 (In2Ga) 1.81 0.25 0.29", "Zn 60 (4 O) 2.31 0.36 0.00", "Ga 57 (4 O) 2.45 0.06 0.11", "In 6 (5 O) 2.52 0.18 -0.07", "O 160 (In3Ga) 2.64 -0.03 -0.09", "Zn 67 (5 O, was 4 O) 2.74 -0.06 -0.23", "O 146 (In2Zn2) 2.91 0.03 -0.46", "O 123 (In2Ga) 2.92 -0.19 -0.04", "O 152 (In2Ga) 3.12 0.19 0.01", "In 27 (6 O) 3.36 0.02 0.15", "O 109 (In2Zn2) 3.40 -0.24 -0.28", "In 25 (6 O) 3.44 -0.14 0.13", "O 138 (In2Zn) 3.60 -0.41 0.04", "O 165 (InGa2Zn) 3.80 0.19 -0.28", "In 41 (6 O) 3.81 0.56 -0.01", "O 159 (In3Ga) 3.85 0.36 -0.02"]}, "initial-state_shifts_in_r²SCAN_of_the_cell's_101_O_other_than_a_hydroxyl's": {"mean_change_from_the_perfect_film_of_the_9_within_4_Å_eV": -0.09, "greatest_eV": {"here": 0.56, "at_the_same_sites_in_the_perfect_film": 0.64}, "number_over_+0.8_eV": {"here": 0, "at_the_same_sites_in_the_perfect_film": 0}}, "rough_addition_to_the_shifts_beside_the_defect_if_it_were_alone,_with_no_background_or_free_carriers,_as_a_point_charge_in_the_film's_calculated_static_permittivity_eV": -0.19, "mean_seconds_for_one_hole_on_16_vCPUs,_with_the_last_two_starting_from_r²SCAN's_orbitals": {"the start in PBEsol": 300, "r²SCAN": 484, "LAK": 734, "HSE06": 3353}, "run_times": ["r²SCAN ground state, with core levels and field gradients, in VASP, 2 runs (174 to 175 atoms): 564 to 749 s each on 16 vCPUs (AMD EPYC, Intel Xeon).", "single points with a core hole in r²SCAN, then LAK, then HSE06, in VASP, 2 runs (175 atoms): 4,634 to 5,113 s each on 16 vCPUs (AMD EPYC).", "LAK ground state, with core levels and field gradients, in VASP (175 atoms): 945 s on 16 vCPUs (AMD EPYC).", "HSE06 ground state, with core levels and field gradients, in VASP (175 atoms): 3,421 s on 16 vCPUs (AMD EPYC)."]}